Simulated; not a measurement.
{"formula": "C10H13NO", "space_group": "P2_1", "property": "refractive index and optical absorption", "method": {"name": "r²SCAN+rVV10 by independent particles, moved to HSE06's gap, without excitons, local fields, phonons or spin–orbit coupling", "program": "dft", "known_error": "In our tests on three crystals of molecules or rare-gas atoms the refractive index was 6 to 9% too high, partly because their relaxed cells are denser than the measured ones."}, "notes": ["Local fields, which are strong in a molecule or a molecular ion, would lower the index most along its bonds, and can halve the birefringence, though they hardly changed a carbonate's.", "The onsets rest on HSE06's gap, which is too narrow in such crystals, and leave out excitons, which lower a real edge and so take back much of that error, or reverse it. In our two tests, that gap lay 0.3 and 0.4 eV above the measured edge of absorption.", "Coordinates of k are in the reciprocal axes of the conventional cell.", "The remaining notes are on the crystal's structure and ground state.", "In a crystal of molecules, the gap in r²SCAN+rVV10 was typically 35 to 45% narrower than by G₀W₀ in our tests."], "structure": {"cell": {"a": 4.968, "b": 9.931, "c": 9.386, "beta": 105.72}, "sites": [["C", "2a", 0.0309, 0, 0.0855], ["C", "2a", 0.1196, 0.9005, 0.1919], ["C", "2a", 0.1345, 0.0036, 0.9621], ["C", "2a", 0.185, 0.4327, 0.4412], ["C", "2a", 0.2893, 0.6177, 0.6338], ["C", "2a", 0.3168, 0.8053, 0.1763], ["C", "2a", 0.3294, 0.9085, 0.9454], ["C", "2a", 0.3438, 0.5632, 0.4925], ["C", "2a", 0.4221, 0.8104, 0.0526], ["C", "2a", 0.4307, 0.7014, 0.2914], ["H", "2a", 0.0402, 0.9506, 0.5846], ["H", "2a", 0.0402, 0.8989, 0.2887], ["H", "2a", 0.0665, 0.0808, 0.8788], ["H", "2a", 0.0665, 0.6384, 0.6169], ["H", "2a", 0.1185, 0.5752, 0.9013], ["H", "2a", 0.0591, 0.6906, 0.3453], ["H", "2a", 0.2413, 0.3556, 0.5269], ["H", "2a", 0.2312, 0.3943, 0.3413], ["H", "2a", 0.3561, 0.5445, 0.7231], ["H", "2a", 0.4047, 0.711, 0.6681], ["H", "2a", 0.4109, 0.9133, 0.8494], ["H", "2a", 0.4225, 0.2372, 0.9573], ["H", "2a", 0.4323, 0.0462, 0.4897], ["O", "2a", 0.3308, 0.1546, 0.6923], ["N", "2a", 0.2652, 0.6646, 0.3762]], "relaxed_in": "r²SCAN+rVV10", "starting_structure": "a measured one from the Crystallography Open Database"}, "values": {"refractive_index_at_long_wavelengths": 1.69, "electronic_permittivity": 2.86, "refractive_index_at_589_nm": 1.73, "refractive_index_at_589_nm_by_polarisation": {"at 44° from a": 1.65, "along b": 1.7, "at 29° from c": 1.82}, "birefringence_at_long_wavelengths": 0.158, "birefringence_at_589_nm": 0.178, "abbe_number": 26, "onset_of_direct_absorption_at_1_per_μm_eV": 4.93, "onset_above_band_gap_eV": 0.01, "onset_of_direct_absorption_at_10_per_μm_eV": 4.98, "direct_absorption_at_589_nm_per_μm": 0, "efficiency_of_an_ideal_solar_cell_0.5_μm_thick_by_direct_absorption_percent": 0.0}, "ground_state": {"method": "r²SCAN+rVV10", "program": "dft", "energy_above_hull_meV_per_atom": 112, "magnetic_order": "none"}, "notes_on_the_results": {"notes": ["Every transition is moved up by 0.77 eV, which makes the least direct gap 4.92 eV, as in HSE06. That is also its band gap.", "The transition across r²SCAN+rVV10's least direct gap, at the zone-boundary point k = (0.5, 0, 0), is weak: its Kane energy 2|p|²/m is 0.12 eV, as a mean over polarisations. The first transition at that point whose mean Kane energy is 1 eV or more lies 0.09 eV higher. But absorption is strong just above that gap, so the transition across the least direct gap doesn't describe the edge.", "The polarisations' onsets lie close together: their spread, from where one reaches 1 per μm to where all do, is 0.08 eV.", "Up to 12 eV, the mean ε₂, smoothed by 0.1 eV, has peaks of 4.2 at 5.2 eV, 4.6 at 5.7 eV, 3.2 at 6.2 eV and 1.8 at 7.5 eV.", "The remaining notes are on the crystal's structure and ground state.", "Its volume ends 6% smaller than in the measured structure from which it began. The calculation leaves out thermal and zero-point expansion."]}, "run_times": {"this_property": ["HSE06 single point with band energies (50 atoms, 12 k-points, bands at 6 k-points): 30 s on 16 vCPUs (Intel Xeon).", "r²SCAN+rVV10 single point with independent-particle optics (50 atoms, 40 k-points, 178 bands, k·p interpolation between the k-points): 47 s on 16 vCPUs (Intel Xeon).", "r²SCAN+rVV10 single point with independent-particle optics (50 atoms, 40 k-points, 1 k-point for the optics, 73 empty bands): 57 s on 16 vCPUs (Intel Xeon).", "Together these used 36 vCPU-minutes."]}}